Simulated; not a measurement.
{"fragment": "HCO", "formula": "CHO", "covered_by": "tmm*, 3 in the cell, or 2.2 a nm²", "abbreviations": {"tmm": "trimethylenemethane, C4H6"}, "face": "Ru(10-15)", "about": "Part of a network of reactions for the thermal atomic layer deposition of Ru on itself. The slab was cut from the crystal at rev-vdW-DF2's lattice (a = 2.711, c = 4.276 Å), and is 7.2 Å thick, with its lowest 50% of atoms held. It has narrow (0001) terraces, between steps of both close-packed sorts. In rev-vdW-DF2's tests of this slab with Cl, CO and an adatom, a finer k-mesh than the energies' moved an energy of adsorption by up to 0.01 eV (0.6%), a wider cell (where the site was the same) by 0.01 eV (0.6%), and more held layers by 0.13 eV (7.0%), where the percentages are of those energies' mean size.", "method": "Plane-wave PAW DFT in our DFT code. rev-vdW-DF2 made the structures and vibrations, from starts that learned potentials proposed, and r²SCAN+rVV10, optB88-vdW and RPBE are single points on those structures. optB88-vdW is close kin to rev-vdW-DF2, so their agreement shows little. RPBE has no dispersion, so it binds large fragments too weakly, to the slab and to each other. A star marks what is adsorbed. Energies are electronic, with no zero-point energy unless they say so. PET-MAD ran with D3 dispersion. The slab is Ru80, with its lowest 40 atoms held, in a cell of 1.35 nm² by 22.5 Å, with a dipole correction. Its k-mesh is 2×2 shifted for structures and 3×3 for energies, which are extrapolated from a Gaussian smearing of 0.2 eV. Each energy had a search for lower electronic states. rev-vdW-DF2's also tested for a magnet, and the other methods have spin only where it found one. In a bond or a structure the slab's atoms are marked (s) and the layer's (l), and z is from the slab's highest atom under the layer alone. Atoms count as bonded within 1.22 times the sum of their covalent radii plus 0.1 Å, and hollows of different stacking aren't told apart. Wavenumbers are with the slab held still, so by the reduced mass the stretch of a bond to one of its atoms is too low, by up to about half where that atom is much the lighter. The layer is held still too, so the stretch of a heavy atom's bond to one of its light atoms can be several times too low. The layer's copies are spectators, and whatever the equation names is added to them. Every structure has that same count, which stay whole on the slab but are arranged anew, and its energy is taken against the layer alone, as its own search arranged it, which needn't be the lowest way. What is added can squeeze the spectators into the rest of a small cell, which can cost more than on a wide face at this coverage. Only a metal atom that is added, bare or in a complex, may bond to spectators, and not if one of its ligands is their like. Any other bond to one counts as another species, and so as another step. Whether such a layer would form, or last at a process's temperature, isn't tested here.", "the_layer_alone_in_rev-vdW-DF2": {"copies_by_their_bonds": {"C to 1 Ru (×4)": 2, "C to 1 Ru (×3)": 1}}, "known_errors": ["Against 9 binding energies of H, O and small molecules on Ru, Rh and Ir, derived from measurements, the mean absolute error was 0.33 eV (29% of the mean size) in rev-vdW-DF2, 0.49 (43%) in r²SCAN+rVV10, 0.33 (29%) in optB88-vdW and 0.29 (25%) in RPBE. In rev-vdW-DF2, all of them were too strong. RPBE's error is mostly that of NH₃ and two alkanes, which it binds too weakly or not at all. In rev-vdW-DF2, 7 differences between them of over 0.2 eV (0.61 on average) were 25% off, and 100% had the right sign. So rev-vdW-DF2 missed our pass mark (0.2 eV and 25%, with differences under 50% off and 85% right in sign). Trends between faces are barely tested. No measured case had a halogen, a precursor or a large ligand, or was on Mo or a compound.", "That check is of clean faces. Among spectators only two values were checked, water's binding among O on Ru and CO's barrier to burning among O on Rh (with 0.44 of a layer, against the measured 0.5), and the mean absolute error was 0.18 eV (20% of the mean size) in rev-vdW-DF2, 0.33 (37%) in r²SCAN+rVV10, 0.18 (21%) in optB88-vdW and 0.27 (30%) in RPBE. These are too few for a pass.", "A lower arrangement may exist. A fragment that is no step's reactant has seldom had such a start.", "Of 161 random states and tops on covered faces, a search twice as long from another seed found one lower by over 0.1 eV for 29 (18%), by 1.12 eV at most, and only a higher one for 25. It found one for 1 of the 2 that had none.", "In 14 random cases with no spin in the narrower cells, VASP's r²SCAN+rVV10 gave the saddles' heights over their two ends within 0.008 eV of this program's on average (1.0% of their mean size), and 0.04 eV at worst."], "search": "The learned potential PET-MAD relaxed 64 starts, and then 32 changes to the lowest. Some were set aside, as it broke up (7 starts); it bonded to a spectator (7 starts). Another learned potential relaxed the lowest again. DFT relaxed 5 of the proposed structures.", "reaction": "CH4(g) + H2O(g) → HCO* + 2.5 H2(g)", "its_energy_eV": {"covered": {"rev-vdW-DF2": 0.75, "r²SCAN+rVV10": 0.88, "optB88-vdW": 0.67, "RPBE": 1.4, "range": "0.73 eV, 79% of their mean size (0.21 eV without RPBE)", "signs": "agree"}, "clean": {"rev-vdW-DF2": 0.64, "r²SCAN+rVV10": 0.65, "optB88-vdW": 0.71, "RPBE": 1.53}}, "rise_from_the_clean_face_eV": {"rev-vdW-DF2": 0.11, "r²SCAN+rVV10": 0.23, "optB88-vdW": -0.04, "RPBE": -0.13, "range": "0.36 eV, 282% of their mean size (0.27 eV without RPBE)", "signs": "differ"}, "in_rev-vdW-DF2": {"bonded": "C to 2 Ru; O to 2 Ru", "bonded_on_the_clean_face": "C to 3 Ru; H to 1 Ru; O to 2 Ru", "bonds_to_the_slab_Å": {"C1–Ru(s)": [2.07, 2.12], "O3–Ru(s)": [2.1, 2.19]}, "own_bonds_Å": {"C1–H2": 1.11, "C1–O3": 1.39}, "bader_charge_e": -0.79, "bader_charges_e": {"C1": 0.18, "H2": 0.03, "O3": -1.0}, "work_function_eV": {"the_layer_alone": 4.23, "with_it": 4.27}, "wavenumbers_cm-1": "244 275 386 395 526 691 931 1180 2871", "to_the_nearest_spectators_Å": ["O3–H(l) 2.17", "H2–H(l) 2.35", "H2–H(l) 3.10"], "structure_Å": "C1 0.00 0.00 0.49; H2 -0.49 0.40 1.40; O3 0.13 -1.38 0.58; Ru(s) -0.55 0.67 -1.44; Ru(s) 1.74 0.89 -0.19; Ru(s) -0.25 -2.04 -1.48; Ru(s) 2.05 -1.74 -0.18; H(l) -1.07 -2.93 1.52; H(l) 0.14 2.57 2.01; H(l) -3.26 1.54 2.18"}, "run_times": ["a search for a fragment's layers with the learned potential PET-MAD (160 atoms): 4,257 s on 16 vCPUs (AMD EPYC).", "anneals by molecular dynamics, and relaxations with a learned potential, and not DFT (110 atoms): 30 s on one shared H100.", "relaxations with a learned potential, and not DFT, 2 runs (110 to 113 atoms): 1 to 2 s each on one shared H100.", "rev-vdW-DF2 relaxation of a slab in our DFT code, 10 runs (110 to 113 atoms): 142 to 636 s each on 16 vCPUs (AMD EPYC, Intel Xeon).", "rev-vdW-DF2 single point on a slab in our DFT code, with a search for lower electronic states, 4 runs (110 to 113 atoms): 73 to 933 s each on 16 vCPUs (AMD EPYC, Intel Xeon).", "a search for a fragment's poses with the learned potential PET-MAD (83 atoms): 184 s on 16 vCPUs (AMD EPYC).", "a search for a fragment's poses among spectators with the learned potential PET-MAD (113 atoms): 696 s on 16 vCPUs (Intel Xeon).", "r²SCAN+rVV10 single point on a slab in our DFT code, with a search for lower electronic states, 2 runs (110 to 113 atoms): 245 to 324 s each on 16 vCPUs (AMD EPYC).", "optB88-vdW single point on a slab in our DFT code, with a search for lower electronic states, 2 runs (110 to 113 atoms): 73 to 96 s each on 16 vCPUs (AMD EPYC, Intel Xeon).", "RPBE single point on a slab in our DFT code, with a search for lower electronic states, 2 runs (110 to 113 atoms): 63 to 94 s each on 16 vCPUs (AMD EPYC, Intel Xeon).", "rev-vdW-DF2 force constants of an adsorbate by finite differences in our DFT code (113 atoms): 433 s on 16 vCPUs (AMD EPYC)."]}